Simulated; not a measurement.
{"formula": "Cd2SiTe4", "space_group": "I-42m", "property": "refractive index and optical absorption", "method": {"name": "r²SCAN+rVV10 by independent particles, moved to HSE06's gap, without excitons, local fields, phonons or spin–orbit coupling", "program": "dft", "known_error": "In our tests on 54 crystals with direct gaps over 1.2 eV, it missed the refractive index measured below the gap by 3% on average, while Abbe numbers were about a quarter too high, and absorption near the edge was often only half the measured."}, "notes": ["If p, d or f levels of Te form a band edge, spin–orbit coupling mixes them, which can brighten a weak or forbidden transition, though not one that parity forbids.", "The onsets share the error of HSE06's gap. In our tests on 150 semiconductors to which it gave 1 to 4 eV, HSE06 missed the measured gap by 0.3 eV on average, and was up to about 1 eV too narrow in ionic ones.", "Coordinates of k are in the reciprocal axes of the conventional cell.", "The remaining notes are on the crystal's structure and ground state.", "The gap in r²SCAN+rVV10 is typically 20 to 30% too narrow, by our tests.", "With spin–orbit coupling a gap in r²SCAN+rVV10 is usually too narrow, so it needn't be nearer the real one than the gap without."], "caution": "Some of these results are doubtful; see the notes after them.", "structure": {"cell": {"a": 6.505, "c": 11.218}, "sites": [["Cd", "4d", 0, 0.5, 0.25], ["Si", "2a", 0, 0, 0], ["Te", "8i", 0.2431, 0.2431, 0.1038]], "relaxed_in": "r²SCAN+rVV10", "starting_structure": "a calculated one, made by putting other elements into a structure from the Materials Project or the Crystallography Open Database and relaxing it with the learned potential PET-OMat"}, "values": {"refractive_index_at_long_wavelengths": 2.73, "electronic_permittivity": 7.45, "refractive_index_at_589_nm": 3.06, "refractive_index_at_589_nm_by_polarisation": {"across c": 3.08, "along c": 3.02}, "birefringence_at_long_wavelengths": 0.069, "birefringence_at_589_nm": 0.055, "abbe_number": null, "onset_of_direct_absorption_at_1_per_μm_eV": 2.53, "onset_above_band_gap_eV": 0.18, "onset_of_direct_absorption_at_10_per_μm_eV": 2.84, "direct_absorption_at_589_nm_per_μm": 0, "efficiency_of_an_ideal_solar_cell_0.5_μm_thick_by_direct_absorption_percent": 11.2}, "ground_state": {"method": "r²SCAN+rVV10", "program": "dft", "energy_above_hull_meV_per_atom": 12, "magnetic_order": "none"}, "notes_on_the_results": {"notes": ["Every transition is moved up by 0.45 eV, which makes the least direct gap 2.44 eV, as in HSE06. The band gap in HSE06 is 2.35 eV, and without phonons nothing is absorbed between the two.", "The transition across r²SCAN+rVV10's least direct gap, at the zone-boundary point k = (0.5, 0.5, 0), is weak: its Kane energy 2|p|²/m is 0.11 eV, as a mean over polarisations (0.16 across c and 0.00 along c). The first transition at that point whose mean Kane energy is 1 eV or more lies 0.23 eV higher.", "The polarisations' onsets lie close together: their spread, from where one reaches 1 per μm to where all do, is 0.04 eV.", "Up to 9 eV, the mean ε₂, smoothed by 0.1 eV, has a peak of 14 at 4.4 eV.", "The mean index rises by 0.4458 from 656 to 486 nm, for an Abbe number of 4.6, which doesn't count, since the crystal absorbs at or near those wavelengths.", "Sunlight (AM1.5G) offers 8.3 mA/cm² above the band gap of 2.35 eV, of which a film 500 nm thick on a mirror, with no reflection at its front, absorbs 5.9 by direct transitions. With only the radiative loss of a perfect absorber with that gap, a film's efficiency would be 11.2%.", "Spin–orbit coupling, which is left out, narrows the least direct gap by 0.30 eV, and may move the onsets by as much."]}, "run_times": {"this_property": ["HSE06 single point with band energies (7 atoms, 75 k-points, bands at 7 k-points): 42 s on 16 vCPUs (Intel Xeon).", "r²SCAN+rVV10 single point with independent-particle optics (7 atoms, 75 k-points, 96 bands, k·p interpolation between the k-points): 48 s on 4 vCPUs (Intel Xeon).", "r²SCAN+rVV10 single point with independent-particle optics (7 atoms, 75 k-points, 1 k-point for the optics, 15 empty bands): 45 s on 4 vCPUs (Intel Xeon).", "Together these used 17 vCPU-minutes."]}}